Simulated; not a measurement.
{"formula": "BaSrCuGe3", "space_group": "Fmmm", "property": "orbital make-up of the electronic states", "method": {"name": "r²SCAN, with Löwdin's projections of the states", "program": "our DFT code", "known_error": "In our tests on 61 crystals, our DFT code and VASP agreed within 0.05 eV on a centre and 1 point on a share nine times in ten, but another choice of orbitals often changes a share by 10 to 60% of itself, and typically moves a centre by 0.1 eV, or by 0.3 for an early metal's d and 0.7 for a metal's p."}, "notes": ["Our DFT code projects the states on free atoms' orbitals, made orthogonal by Löwdin's method, and our own script averages over energy, so counts and shares are approximate.", "A shell's centre is the mean energy of the middle 80% of its filled states, over all its element's atoms, and its marks are the means around their 10% and 90% points. Its count includes its share of the bonds, so a formally empty shell has one too.", "Energies are from the Fermi level, and states are counted down to −12 eV, or −17 for Ba 5p, Ge 4s and Ge 4p. A shell may have gaps between its marks, so its centre is a mean and needn't be a level. Weight in a distant band can pull a mark far out, and the centre too.", "Densities of states are of both spins, and are converged to about 5%, except beside narrow peaks and in dips. Those at the Fermi level are averaged over about 0.1 eV, so beside a steep edge they take in its tail.", "The rest of the states lies in shells that aren't named, such as most elements' outer s, or in no orbital, as between the atoms. Most metals' empty p shells aren't projected on, so their neighbours' counts and shares take in part of that weight.", "The empty d shells of Ba and Sr are projected on for the shares, and not for the counts.", "The d shells of Ba and Sr are wide enough to take in part of the neighbours' states, so their weight at the Fermi level can be too high.", "These states are calculated without spin–orbit coupling, which would split Ba 5p."], "structure": {"cell": {"a": 8.552, "b": 9.698, "c": 14.682}, "sites": [["Ba", "8h", 0, 0.2438, 0], ["Sr", "8f", 0.25, 0.25, 0.25], ["Cu", "8i", 0, 0, 0.333], ["Ge", "8i", 0, 0, 0.1722], ["Ge", "16n", 0.2442, 0, 0.4135]], "relaxed_in": "r²SCAN", "starting_structure": "a calculated one from the Open Quantum Materials Database"}, "values": {"filled_shells": {"Ba 5p": {"electrons_per_atom": 6.0, "centre_eV": -13.48, "lower_mark_eV": -13.7, "upper_mark_eV": -12.5}, "Cu 3d": {"electrons_per_atom": 9.8, "centre_eV": -3.13, "lower_mark_eV": -3.7, "upper_mark_eV": -2.3}, "Ge 4s": {"electrons_per_atom": 1.5, "centre_eV": -8.51, "lower_mark_eV": -10.4, "upper_mark_eV": -4.2}, "Ge 4p": {"electrons_per_atom": 3.4, "centre_eV": -2.45, "lower_mark_eV": -6.7, "upper_mark_eV": -0.6}}, "states_at_the_fermi_level_per_eV_per_atom": 0.15, "mean_states_per_eV_per_atom_in_ranges_from_the_fermi_level": {"−1.5 to 0 eV": 0.5, "−0.3 to 0 eV": 0.28, "0 to 0.3 eV": 0.15, "0 to 1.5 eV": 0.32}, "shares_at_the_fermi_level_percent": {"Ge 4p": 50, "Sr 4d": 20, "Ba 5d": 17, "Cu 3d": 5, "Ge 4s": 1, "the rest": 6}, "states_at_the_fermi_level_per_eV_per_atom_of_its_element": {"Ba 5d": 0.16, "Sr 4d": 0.18, "Cu 3d": 0.044, "Ge 4s": 0.004, "Ge 4p": 0.15}}, "ground_state": {"method": "r²SCAN", "program": "our DFT code", "energy_above_hull_meV_per_atom": 0, "magnetic_order": "none"}, "notes_on_the_results": {"notes": ["Within 1.5 eV of the Fermi level the density of states, per eV and atom and averaged over about 0.1 eV, is highest (1.08) at the lower end of that range. Within 1.5 eV of the Fermi level it is lowest (0.14) at +0.05 eV."]}, "run_times": {"this_property": ["Our DFT code, r²SCAN single point with density of states, 2 runs (12 atoms, 6×6×6 k-mesh, 11×11×11 k-mesh for the density of states): 45 to 49 s each on 16 vCPUs (AMD EPYC).", "Of these, the runs added for the analysis of the shells (methods run: r²SCAN) used 12 vCPU-minutes.", "Of these, the runs added for the analysis of the Fermi level (methods run: r²SCAN) used 13 vCPU-minutes.", "A calculation may also rest on runs that weren't added for it."]}}